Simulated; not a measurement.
{"formula": "BiNiSe", "space_group": "P2_13", "property": "surface energy and work function", "of": {"face": "(1 1 0)", "termination": "half a plane of Se, with Ni at 0.95 Å beneath it as cut"}, "method": {"name": "r²SCAN on a slab", "program": "dft", "known_error": "In our r²SCAN tests, work functions were 0.2 eV too low on average and up to 0.7 (37 faces of 16 crystals), and five elements' mean surface energies within 21% of measurement; compounds' are untested."}, "notes": ["The slab has no spin, so any moment that Ni would take up at the face is left out.", "The surface stress is rough: in our test on one face of a metal, it went from 0.8 to 1.9 N/m with the mesh and the thickness.", "The cut leaves half of one plane on each side, and a face that ends in a whole plane can have very different values.", "The cut breaks 7.3 Ni–Se (2.49 Å), 3.7 Bi–Ni (2.66 Å) and 3.7 Bi–Se (2.80 Å) bonds per nm², besides 11.0 Bi–Se (3.39 Å) contacts, for the two new faces together.", "The slab is bare and stoichiometric. A learned potential (PET-OMat) chose its cut and starting positions, from which r²SCAN relaxed it. A reconstruction may have been missed, and no other thickness was tried.", "The values leave out spin–orbit coupling."], "values": {"surface_energy_J_per_m2": 0.66, "work_function_eV": 4.82, "tensile_surface_stress_averaged_over_directions_N_per_m": 1.4, "outer_atoms_move_out_from_slab_middle_A": {"Se": -0.18}}, "structure": {"cell": {"a": 6.219}, "sites": [["Bi", "4a", 0.1149, 0.1149, 0.1149], ["Ni", "4a", 0.7676, 0.7676, 0.7676], ["Se", "4a", 0.3746, 0.3746, 0.3746]], "relaxed_in": "r²SCAN", "starting_structure": "a calculated one from the Materials Project", "slab": {"atoms": 36, "thickness_A": 13.2, "surface_cell": {"a": 6.22, "b": 8.8, "gamma": 90.0}}}, "ground_state": {"method": "r²SCAN", "program": "dft", "energy_above_hull_meV_per_atom": 15, "magnetic_order": "none"}, "notes_on_the_results": {"notes": ["Another cut of this face gives 0.6 J/m², as the mean of its two sides."]}, "run_times": {"this_property": ["The learned potential PET-OMat, first guess at the structure, which DFT may not use (12 atoms): 9 s on 4 vCPUs (AMD EPYC).", "The learned potential PET-OMat, screening and relaxations of candidate slabs, 3 runs (at most 112 atoms): from 54 s (1 face) to 3.6 min (7 faces) on 16 vCPUs, summing to 5.8 min.", "r²SCAN relaxation in a fixed cell, 4 runs (cell with vacuum): from 50 s (24 atoms, 36 k-points, 5 steps) to 2.5 min (36 atoms, 30 k-points, 7 steps) on 16 vCPUs, summing to 7.3 min.", "r²SCAN single point, 6 runs: from 25 s (12 atoms, 891 k-points) to 2.4 min (36 atoms, 63 k-points, cell with vacuum) on 16 vCPUs (AMD EPYC), summing to 7.8 min.", "r²SCAN single point (12 atoms, 864 k-points): 84 s on 4 vCPUs (AMD EPYC 9R05).", "Together these used 5.7 vCPU-hours.", "These runs were for 4 cuts of its faces together."]}}